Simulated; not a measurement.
{"material": "Cmcm HfTe₅(010) on P-62m TaN(10-10)", "family": "joints between two conductors", "design": {"substrate": "TaN", "film": "HfTe5", "fit": 1}, "method": "One abrupt interface between two stoichiometric slabs in vacuum, at 0 K, with the film strained to the substrate. Indices are on the axes of each space group's standard setting. Each crystal was relaxed beforehand in r²SCAN+rVV10 in VASP. The learned potential PET-MAD ranked its faces and endings, and with D3 chose the arrangement, and but for magnetic metals and some other magnets set the film's thinning and inner displacements and each slab's far face, which DFT holds as they are. r²SCAN+rVV10 in our DFT code (PAW, 480 eV, dipole correction) relaxed up to 6 Å on each side of the interface, and the same atoms of each slab alone, for up to three pairs of endings. The values are those of the pair with the highest work of separation less the cost of its two cuts, which is the potential's less what the bare slabs gain in DFT.", "check_against_measurements": {"summary": "The works were compared with published values for 30 pairs. The 6 pairs of solid elements, whose values rest on estimated surface energies, were 0.27 J/m² off (root mean square), but the 24 of a metal on a carbide, nitride or boride, mostly measured as liquid drops and then raised by 28% (the median by which the solid metals' calculated surface energies exceed their liquids' measured surface tensions), were 1.3 J/m² too high on average, and their differences hardly beat predicting none (1.15 against 1.26 J/m²). The work functions of 41 faces, nearly all of elements, were 0.31 eV off, and 0.11 eV too low on average. Works between other compounds, and the distance, are unchecked. About a fifth of the library was added after this comparison: most of its magnets, ordered alloys and semimetals, every crystal of over 24 atoms, and those with Pr, Nd or a noble gas.", "properties": {"work of separation": {"bar": "missed, with an error in a change of 1.18 J/m², against a bar of 0.45 and 1.44 for predicting no change", "least_change_taken_as_resolved": "1.45 J/m²"}, "contact potential": {"bar": "missed, with an error in a change of 0.41 eV, against a bar of 0.30 and 0.82 for predicting no change", "least_change_taken_as_resolved": "0.45 eV"}}}, "warnings": ["Nothing tests how far the two crystals would react in time, or whether this interface could be grown. Other faces, endings or oxygen contents can give very different values."], "caution": "Some of these results are doubtful; see the notes after them.", "substrate": {"formula": "TaN", "space_group": "P-62m", "lattice_lengths_A": [5.193, 5.193, 2.905], "face": "(10-10)", "cells_in_the_ending": 1, "outer_planes_before_relaxing": "TaN, TaN at 1.4 Å, TaN at 3.0 Å", "on_the_relaxed_bare_face": "each element's outermost atom lies at a depth of 0.0 Å for Ta and 0.1 Å for N", "bare_work_function_eV": 4.63}, "film": {"formula": "HfTe5", "space_group": "Cmcm", "lattice_lengths_A": [3.994, 14.745, 13.71], "face": "(010)", "cells_in_the_ending": 1, "outer_planes_before_relaxing": "Te₂, HfTe at 1.5 Å, Te₂ at 2.1 Å", "on_the_relaxed_bare_face": "each element's outermost atom lies at a depth of 0.0 Å for Te and 1.7 Å for Hf", "note": "The lattice lengths are the unstrained crystal's, and the bare levels the strained film's.", "bare_work_function_eV": 4.43}, "fit": "2 cells of HfTe₅(010) on 7 of TaN(10-10), with [100] along [1-21-6], in 105.6 Å² and 174 atoms; the film is strained by −0.1% and −3.5% in the plane and +1.1% along its normal", "values": {"work_of_separation_J_per_m2": 1.28, "shortest_distance_across_A": 2.74, "contact_potential_eV": -0.2}, "standard_errors": {}, "definitions": {"work_of_separation_J_per_m2": "The energy to part the interface into two relaxed slabs, with the film still strained.", "shortest_distance_across_A": "The shortest distance between an atom of the substrate and one of the film.", "contact_potential_eV": "The film's work function less the substrate's, on the bare faces that join."}, "search": ["the learned potential PET-MAD, with D3's dispersion, relaxed 30 placings of 3 pairs of endings, and has a work of separation of 1.41 J/m² for this one", "TaN ends, before relaxing and in one cell of its face, in TaN, TaN at 1.4 Å, TaN at 3.0 Å", "HfTe₅ ends, before relaxing and in one cell of its face, in Te₂, HfTe at 1.5 Å, Te₂ at 2.1 Å"], "other_endings": ["in the same DFT with TaN ending in TaN, TaN at 1.6 Å, TaN at 2.9 Å, which ranks 0.07 J/m² behind: contact potential +0.64 eV and work of separation 1.30 J/m², with a bare work function of 3.79 eV for TaN and Te–Ta nearest across (its joined cell's furthest atom, of Te, moved 1.35 Å; less sure, for a rearranged joined cell)", "in the same DFT with TaN ending in TaN, TaN at 1.8 Å, which ranks 0.46 J/m² behind: contact potential −0.27 eV and work of separation 0.87 J/m², with a bare work function of 4.70 eV for TaN and Te–N nearest across (its joined cell's furthest atom, of Te, moved 2.54 Å; less sure, for a rearranged joined cell and the start of a reaction or of mixing)"], "bonding": "shortest distance across 2.74 Å (Te–Ta, the film's atom first); contacts within 1.17 times their covalent radii and 0.7 Å of both atoms' shortest: Te–Ta 9.5 per nm² at 2.74–3.47 Å", "structure": {"cell_A": [[-5.81, 5.193, 0.0], [-8.715, -10.385, 0.0], [0.0, 0.0, 40.32]], "symbols": "Ta N Ta N N Ta Ta N Ta N N Ta Ta N Ta N N Ta Ta N Ta N N Ta Ta N Ta N N Ta Ta N Ta N N Ta Ta N Ta N N Ta Ta N Ta N N Ta Ta N Ta N N Ta Ta N Ta N N Ta Ta N Ta N N Ta Ta N Ta N N Ta Ta N Ta N N Ta Ta N Ta N N Ta Ta N Ta N N Ta Ta N Ta N N Ta Ta N Ta N N Ta Ta N Ta N N Ta Ta N Ta N N Ta Ta N Ta N N Ta Ta N Ta N N Ta Te Te Te Hf Te Te Te Te Hf Te Te Te Te Te Te Hf Te Te Te Te Hf Te Te Te Te Te Te Hf Te Te Te Te Hf Te Te Te Te Te Te Hf Te Te Te Te Hf Te Te Te", "substrate_atoms": 126, "positions_from_the_learned_potential_A": [[-11.61, -2.55, 6.71], [-5.81, -5.86, 6.84], [-10.16, -5.23, 8.2], [-11.62, -3.56, 8.43], [-5.81, -6.19, 9.51], [-10.16, -2.58, 9.73], [-11.62, -5.18, 11.25], [-11.62, -3.16, 11.23], [-10.17, -2.6, 12.74], [-5.81, -6.21, 13.01], [-11.63, -3.57, 14.06], [-4.36, -5.19, 14.2], [-11.63, -2.61, 15.87], [-5.81, -5.76, 15.64], [-10.18, -5.32, 17.18], [-11.63, -3.81, 17.56], [-5.8, -6.47, 18.16], [-10.17, -2.67, 18.62], [-8.71, -2.55, 6.71], [-8.71, -0.66, 6.84], [-7.26, -5.23, 8.2], [-8.71, -3.56, 8.43], [-8.71, -1.0, 9.51], [-7.26, -2.58, 9.73], [-8.71, -5.18, 11.25], [-8.71, -3.16, 11.23], [-7.26, -2.6, 12.74], [-8.71, -1.02, 13.01], [-8.73, -3.56, 14.05], [-7.25, -0.01, 14.22], [-8.71, -2.6, 15.89], [-8.7, -0.56, 15.65], [-7.27, -5.3, 17.15], [-8.71, -3.83, 17.63], [-8.72, -1.28, 18.09], [-7.25, -2.67, 18.63], [-2.9, -2.55, 6.71], [-2.9, -0.66, 6.84], [-7.26, -0.03, 8.2], [-8.71, 1.63, 8.43], [-2.9, -1.0, 9.51], [-7.26, 2.61, 9.73], [-8.71, 0.01, 11.25], [-2.9, -3.16, 11.23], [-7.26, 2.6, 12.74], [-2.9, -1.02, 13.01], [-8.71, 1.59, 13.99], [-1.45, -0.02, 14.26], [-2.91, -2.69, 15.8], [-2.91, -0.66, 15.74], [-7.24, -0.09, 17.21], [-8.73, 1.44, 17.64], [-2.95, -1.14, 18.51], [-7.28, 2.64, 18.58], [-5.8, -2.55, 6.71], [-5.81, -0.66, 6.84], [-10.16, -0.03, 8.2], [-5.81, -3.56, 8.43], [-5.81, -1.0, 9.51], [-4.35, -2.58, 9.73], [-5.81, -5.18, 11.25], [-5.81, -3.16, 11.23], [-4.36, -2.6, 12.74], [-5.81, -1.02, 13.01], [-5.81, -3.59, 13.99], [-4.35, -0.02, 14.25], [-5.8, -2.65, 15.78], [-5.8, -0.61, 15.72], [-10.17, -0.09, 17.13], [-5.8, -3.76, 17.53], [-5.85, -1.17, 18.45], [-4.38, -2.61, 18.65], [-5.8, 2.65, 6.71], [-5.81, 4.53, 6.84], [-4.35, -0.03, 8.2], [-5.81, 1.63, 8.43], [-5.81, 4.2, 9.51], [-4.35, 2.61, 9.73], [-5.81, 0.01, 11.25], [-5.81, 2.03, 11.23], [-4.36, 2.6, 12.74], [-5.81, 4.17, 13.01], [-5.8, 1.58, 14.0], [-13.08, -5.2, 14.25], [-5.81, 2.51, 15.8], [-5.82, 4.54, 15.75], [-4.36, -0.13, 17.26], [-5.8, 1.44, 17.64], [-5.8, 4.05, 18.52], [-4.36, 2.59, 18.62], [-11.61, -7.74, 6.71], [-11.62, -5.86, 6.84], [-1.45, -0.03, 8.2], [-2.9, 1.63, 8.43], [-11.62, -6.19, 9.51], [-10.16, -7.77, 9.73], [-2.9, 0.01, 11.25], [-2.9, 2.03, 11.23], [-10.17, -7.79, 12.74], [-11.62, -6.21, 13.01], [-2.9, 1.57, 14.01], [-10.18, -5.18, 14.23], [-2.91, 2.53, 15.79], [-11.64, -5.82, 15.7], [-1.46, -0.14, 17.27], [-2.91, 1.43, 17.53], [-11.59, -6.35, 18.39], [-10.22, -7.84, 18.62], [-8.71, -7.74, 6.71], [-8.71, -5.86, 6.84], [-13.07, -5.23, 8.2], [-8.71, -8.76, 8.43], [-8.71, -6.19, 9.51], [-7.26, -7.77, 9.73], [-8.71, -10.37, 11.25], [-8.71, -8.35, 11.23], [-7.26, -7.79, 12.74], [-8.71, -6.21, 13.01], [-8.72, -8.78, 14.07], [-7.27, -5.18, 14.21], [-8.72, -7.82, 15.9], [-8.72, -5.79, 15.65], [-13.08, -5.33, 17.25], [-8.73, -9.01, 17.67], [-8.73, -6.48, 18.13], [-7.25, -7.85, 18.66], [-3.14, -1.47, 33.61], [-1.32, 0.61, 33.61], [-8.04, -4.34, 32.35], [-3.68, 0.87, 31.91], [-8.19, -7.58, 31.62], [-4.99, -3.67, 31.63], [-10.8, -7.59, 30.35], [-5.29, -1.07, 30.37], [-6.58, -5.63, 30.11], [-2.23, -0.43, 29.68], [-10.03, -0.69, 28.4], [-11.84, -2.78, 28.4], [-4.58, -0.18, 26.24], [-2.77, 1.91, 26.24], [-6.29, -5.38, 24.74], [-2.18, -0.45, 24.63], [-12.63, -3.55, 24.2], [-9.29, 0.22, 23.85], [-9.44, -8.86, 23.14], [-3.7, -1.93, 22.75], [-11.19, -1.67, 22.35], [-6.42, 3.64, 22.26], [-5.56, -4.18, 20.69], [-8.07, -6.61, 21.11], [-6.05, 1.12, 33.61], [-4.22, 3.2, 33.61], [-10.94, -1.74, 32.35], [-6.58, 3.46, 31.91], [-11.1, -4.98, 31.62], [-7.89, -1.08, 31.63], [-13.7, -4.99, 30.35], [-8.19, 1.53, 30.37], [-9.48, -3.04, 30.11], [-5.13, 2.16, 29.68], [-7.13, -3.28, 28.4], [-8.94, -5.38, 28.4], [-7.49, 2.41, 26.24], [-5.68, 4.51, 26.24], [-9.54, -2.87, 24.59], [-5.14, 2.22, 24.59], [-9.58, -5.98, 24.36], [-6.29, -2.11, 23.94], [-12.16, -6.36, 23.07], [-6.45, 0.54, 22.65], [-7.87, -4.25, 22.66], [-3.07, 1.46, 20.73], [-8.58, -2.0, 21.02], [-11.5, -4.03, 20.63]], "relaxed_positions_A": [[-11.61, -2.55, 6.71], [-5.81, -5.86, 6.84], [-10.16, -5.23, 8.2], [-11.62, -3.56, 8.43], [-5.81, -6.19, 9.51], [-10.16, -2.58, 9.73], [-11.62, -5.18, 11.25], [-11.62, -3.16, 11.23], [-10.17, -2.6, 12.74], [-5.81, -6.21, 13.01], [-11.62, -3.61, 13.97], [-4.36, -5.19, 14.22], [-11.62, -2.61, 15.76], [-5.81, -5.76, 15.71], [-10.16, -5.2, 17.2], [-11.62, -3.64, 17.53], [-5.79, -6.25, 18.38], [-10.17, -2.52, 18.65], [-8.71, -2.55, 6.71], [-8.71, -0.66, 6.84], [-7.26, -5.23, 8.2], [-8.71, -3.56, 8.43], [-8.71, -1.0, 9.51], [-7.26, -2.58, 9.73], [-8.71, -5.18, 11.25], [-8.71, -3.16, 11.23], [-7.26, -2.6, 12.74], [-8.71, -1.02, 13.01], [-8.71, -3.61, 13.98], [-7.26, 0.0, 14.23], [-8.72, -2.61, 15.78], [-8.71, -0.57, 15.7], [-7.27, -5.21, 17.2], [-8.71, -3.65, 17.58], [-8.7, -1.02, 18.34], [-7.24, -2.55, 18.68], [-2.9, -2.55, 6.71], [-2.9, -0.66, 6.84], [-7.26, -0.03, 8.2], [-8.71, 1.63, 8.43], [-2.9, -1.0, 9.51], [-7.26, 2.61, 9.73], [-8.71, 0.01, 11.25], [-2.9, -3.16, 11.23], [-7.26, 2.6, 12.74], [-2.9, -1.02, 13.01], [-8.71, 1.58, 13.98], [-1.45, -0.0, 14.24], [-2.91, -2.62, 15.77], [-2.9, -0.58, 15.73], [-7.26, -0.04, 17.21], [-8.72, 1.53, 17.58], [-2.91, -1.06, 18.43], [-7.27, 2.71, 18.58], [-5.8, -2.55, 6.71], [-5.81, -0.66, 6.84], [-10.16, -0.03, 8.2], [-5.81, -3.56, 8.43], [-5.81, -1.0, 9.51], [-4.35, -2.58, 9.73], [-5.81, -5.18, 11.25], [-5.81, -3.16, 11.23], [-4.36, -2.6, 12.74], [-5.81, -1.02, 13.01], [-5.81, -3.61, 13.97], [-4.36, -0.0, 14.24], [-5.8, -2.62, 15.76], [-5.81, -0.58, 15.72], [-10.16, -0.01, 17.19], [-5.82, -3.65, 17.52], [-5.82, -1.07, 18.43], [-4.36, -2.56, 18.66], [-5.8, 2.65, 6.71], [-5.81, 4.53, 6.84], [-4.35, -0.03, 8.2], [-5.81, 1.63, 8.43], [-5.81, 4.2, 9.51], [-4.35, 2.61, 9.73], [-5.81, 0.01, 11.25], [-5.81, 2.03, 11.23], [-4.36, 2.6, 12.74], [-5.81, 4.17, 13.01], [-5.81, 1.58, 13.98], [-13.08, -5.19, 14.23], [-5.82, 2.57, 15.77], [-5.81, 4.62, 15.73], [-4.35, -0.02, 17.23], [-5.81, 1.52, 17.58], [-5.8, 4.16, 18.44], [-4.36, 2.65, 18.61], [-11.61, -7.74, 6.71], [-11.62, -5.86, 6.84], [-1.45, -0.03, 8.2], [-2.9, 1.63, 8.43], [-11.62, -6.19, 9.51], [-10.16, -7.77, 9.73], [-2.9, 0.01, 11.25], [-2.9, 2.03, 11.23], [-10.17, -7.79, 12.74], [-11.62, -6.21, 13.01], [-2.9, 1.58, 13.98], [-10.17, -5.19, 14.23], [-2.91, 2.58, 15.76], [-11.63, -5.75, 15.71], [-1.45, -0.0, 17.23], [-2.9, 1.55, 17.5], [-11.62, -6.26, 18.36], [-10.22, -7.72, 18.66], [-8.71, -7.74, 6.71], [-8.71, -5.86, 6.84], [-13.07, -5.23, 8.2], [-8.71, -8.76, 8.43], [-8.71, -6.19, 9.51], [-7.26, -7.77, 9.73], [-8.71, -10.37, 11.25], [-8.71, -8.35, 11.23], [-7.26, -7.79, 12.74], [-8.71, -6.21, 13.01], [-8.72, -8.8, 13.99], [-7.26, -5.19, 14.22], [-8.71, -7.8, 15.79], [-8.72, -5.76, 15.7], [-13.08, -5.2, 17.22], [-8.71, -8.83, 17.61], [-8.76, -6.22, 18.35], [-7.24, -7.68, 18.69], [-3.14, -1.5, 33.75], [-1.32, 0.58, 33.75], [-8.04, -4.36, 32.48], [-3.68, 0.84, 32.04], [-8.19, -7.6, 31.75], [-4.99, -3.7, 31.77], [-10.8, -7.61, 30.49], [-5.29, -1.09, 30.5], [-6.58, -5.66, 30.25], [-2.23, -0.46, 29.81], [-10.03, -0.71, 28.54], [-11.84, -2.81, 28.53], [-4.58, -0.21, 26.37], [-2.77, 1.88, 26.38], [-6.34, -5.47, 24.88], [-2.19, -0.47, 24.8], [-12.74, -3.61, 24.27], [-9.42, 0.2, 23.99], [-9.48, -8.91, 23.22], [-3.69, -1.77, 22.84], [-11.22, -1.76, 22.54], [-6.42, 3.59, 22.38], [-5.6, -4.02, 20.73], [-8.1, -6.6, 21.17], [-6.05, 1.1, 33.75], [-4.22, 3.18, 33.75], [-10.94, -1.76, 32.48], [-6.59, 3.44, 32.04], [-11.1, -5.01, 31.75], [-7.89, -1.1, 31.77], [-13.7, -5.01, 30.49], [-8.19, 1.5, 30.5], [-9.48, -3.06, 30.25], [-5.13, 2.14, 29.81], [-7.13, -3.31, 28.54], [-8.94, -5.4, 28.53], [-7.49, 2.39, 26.37], [-5.68, 4.48, 26.38], [-9.55, -2.92, 24.74], [-5.15, 2.18, 24.73], [-9.68, -5.9, 24.49], [-6.25, -2.12, 24.05], [-12.19, -6.5, 23.1], [-6.55, 0.51, 22.84], [-7.87, -4.26, 22.79], [-3.04, 1.41, 20.66], [-8.63, -2.04, 21.09], [-11.57, -3.98, 20.62]], "largest_force_eV_per_A": 0.052}, "notes_on_the_results": {"warnings": ["HfTe₅ has few states at its Fermi level, which its faces, strain or doping can therefore move, and it's calculated without spin–orbit coupling.", "The joined cell has rearranged, moving an atom of Te in HfTe₅ by 2.0 Å, and another search could end elsewhere.", "The crystals have begun to react or mix, and the values include that. These atoms have lost at least half of their shortest bonds to their own crystal, and are bonded to the other: 1 Te of HfTe₅ (from Hf to Ta)."]}, "run_times": ["structure search with the learned potential PET-MAD and D3 (174 atoms): 305 s on 16 vCPUs (AMD EPYC).", "r²SCAN+rVV10 relaxation of a slab in our DFT code, 7 runs (48 to 174 atoms): 132 to 2,114 s each on 16 vCPUs (Intel Xeon).", "r²SCAN+rVV10 single point of a slab in our DFT code, 6 runs (126 to 174 atoms): 126 to 1,009 s each on 60 vCPUs (AMD EPYC, Intel Xeon).", "r²SCAN+rVV10 single point of a slab in our DFT code (48 atoms): 181 s on 16 vCPUs (Intel Xeon)."]}